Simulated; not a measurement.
{"formula": "Nb3V8In", "space_group": "P3m1", "property": "relaxed structure and formation energy", "method": {"name": "r²SCAN", "program": "dft", "known_error": "On alloys and other crystals with few anions or none in our tests, it missed measured formation enthalpies by 0.05 eV per atom and volumes by 1.5% on average. Its competing phases and elements may have used any of our builds. Put on one zero, their energies agreed within 0.13 meV per atom in nine of ten, but about one magnetic run in fifty ended in another state."}, "notes": ["A learned potential took the relaxation's first steps, and DFT finished it. No distortion of lower symmetry was looked for, except any that an order of spins or orbitals brings, so the crystal may be unstable against one.", "The hull is built from a list of measured and predicted phases of these elements, in the same method. Most of those were relaxed by a learned potential and then loosely by DFT, which in a few left the potential's cell as it was.", "In our tests the cohesive energies of 22 transition metals missed by 0.4 eV per atom on average, and a compound carries its elements' errors in proportion.", "The states at the Fermi level are averaged over about 0.1 eV.", "A label such as Nb1 counts that element's sites, in the structure's order.", "The formation energy is relative to bcc Nb, bcc V and tetragonal In.", "Our list of phases has no other structure of this formula, so none was compared."], "structure": {"cell": {"a": 5.05, "c": 8.276}, "sites": [["Nb", "1a", 0, 0, 0], ["Nb", "1a", 0, 0, 0.3696], ["Nb", "1b", "1/3", "2/3", 0.4905], ["V", "1c", "2/3", "1/3", 0.4346], ["V", "1c", "2/3", "1/3", 0.9395], ["V", "3d", 0.4998, 0.5002, 0.1855], ["V", "3d", 0.8366, 0.1634, 0.6762], ["In", "1b", "1/3", "2/3", 0.8691]], "relaxed_in": "r²SCAN", "before_relaxation": {"source": "a calculated one from the Alexandria database", "space_group": "P3m1", "cell": {"a": 5.068, "c": 8.329}, "sites": [["Nb", "1a", 0, 0, 0], ["Nb", "1a", 0, 0, 0.3689], ["Nb", "1b", "1/3", "2/3", 0.49], ["V", "1c", "2/3", "1/3", 0.4337], ["V", "1c", "2/3", "1/3", 0.9394], ["V", "3d", 0.499, 0.501, 0.1859], ["V", "3d", 0.8369, 0.1631, 0.6762], ["In", "1b", "1/3", "2/3", 0.8684]]}}, "values": {"formation_energy_eV_per_atom": -0.005, "energy_above_hull_meV_per_atom": 76, "cohesive_energy_eV_per_atom": 4.93, "band_gap_eV": 0.0, "states_at_fermi_level_per_eV_per_atom": 1.0, "unenhanced_sommerfeld_coefficient_mJ_per_K2_per_mol_of_atoms": 2.35, "density_g_per_cm3": 7.28, "volume_Å3_per_atom": 15.23, "magnetic_order": "none", "dimensions_of_bonding": 3, "is_polar": true, "nearest_neighbours_Å": {"V–V": 2.48, "Nb–V": 2.91, "V–In": 2.97}, "neighbours": {"Nb1": "12 V (6 at 2.95, 3 at 2.96 and 3 at 3.04 Å), 1 Nb at 3.06 Å and 3 In at 3.11 Å", "Nb2": "12 V (3 at 2.91, 6 at 2.95 and 3 at 2.96 Å) and 4 Nb (1 at 3.06 and 3 at 3.08 Å)", "Nb3": "12 V (3 at 2.91, 3 at 2.95 and 6 at 2.96 Å), 3 Nb at 3.08 Å and 1 In at 3.13 Å", "V1": "6 V (3 at 2.49 and 3 at 2.53 Å) and 6 Nb (3 at 2.95 and 3 at 2.96 Å) [icosahedron]", "V2": "6 V (3 at 2.50 and 3 at 2.64 Å), 3 Nb at 2.96 Å and 3 In at 2.97 Å [icosahedron]", "V3": "6 V (1 at 2.50, 2 at 2.52 and 3 at 2.53 Å), 5 Nb (1 at 2.91 and 4 at 2.95 Å) and 1 In at 3.00 Å [icosahedron]", "V4": "6 V at 2.48 to 2.64 Å, 4 Nb (1 at 2.91, 2 at 2.96 and 1 at 3.04 Å) and 2 In at 2.99 Å [icosahedron]", "In": "12 V (3 at 2.97, 6 at 2.99 and 3 at 3.00 Å) and 4 Nb (3 at 3.11 and 1 at 3.13 Å)"}, "lowest_mixture_of_other_formulas": [{"formula": "NbV2", "space_group": "P6_3/mmc", "share_of_atoms": 0.5, "formation_energy_eV_per_atom": -0.063, "structure_is_by_analogy": true}, {"formula": "NbV2In", "space_group": "Fm-3m", "share_of_atoms": 0.333, "formation_energy_eV_per_atom": -0.149, "structure_is_from": "our own calculations"}, {"formula": "V", "share_of_atoms": 0.167}], "energy_above_that_mixture_meV_per_atom": 76}, "notes_on_the_results": {"notes": ["No lower state came from starting with parallel or opposed spins."]}, "run_times": {"relaxation_and_ground_state": ["The learned potential PET-OMat, first guess at the structure, which DFT may not use (12 atoms): 10 s on 4 vCPUs (AMD EPYC).", "r²SCAN single point, 13 runs (12 atoms): from 18 s (288 k-points, light settings) to 79 s (288 k-points, spin-polarised, light settings) on 4 vCPUs (AMD EPYC), summing to 11 min.", "r²SCAN single point, 5 runs (spin-polarised, light settings): from 37 s to 66 s (both of those: 24 atoms, 144 k-points) on 16 vCPUs (AMD EPYC), summing to 4.2 min.", "r²SCAN relaxation (12 atoms, 243 k-points, 6 steps): 17 s on 16 vCPUs (AMD EPYC).", "r²SCAN single point with band energies (12 atoms, 288 k-points, bands at 173 k-points): 24 s on 16 vCPUs (AMD EPYC).", "Together these used 2.0 vCPU-hours."]}}